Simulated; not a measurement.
{"formula": "C30H30HgN4", "space_group": "P-1", "property": "electric field gradients and quadrupole couplings", "method": {"name": "r²SCAN+rVV10", "program": "dft", "known_error": "These runs use's own PAW data, which differ from the ground state's."}, "notes": ["The gradients are for atoms at rest. Vzz is the tensor's principal value of largest size. A coupling is the size of eQVzz/h, for the isotope's tabulated quadrupole moment Q (Stone, IAEA, INDC(NDS)-0833, 2021). A site's number counts its element's sites in the structure's order.", "Spin–orbit coupling is left out, which can move the gradients at and beside Hg. In our tests it moved some heavy elements' by next to nothing, and Bi's in Bi₂Se₃ by over half.", "We haven't compared a gradient at Hg with measurement, so the known error doesn't cover it.", "Our tests had no ²H, and no ¹⁴N in a molecule. Where water or a CH₃, NH₃ or NH₄ group turns, a measured coupling is an average, and can be far smaller."], "caution": "The crystal's structure or ground state is in some doubt; see the notes after the results.", "structure": {"cell": {"a": 6.17, "b": 9.065, "c": 10.615, "alpha": 86.69, "beta": 88.48, "gamma": 86.86}, "sites": [["N", "2i", 0.0207, 0.7312, 0.5632], ["N", "2i", 0.1742, 0.7096, 0.066], ["H", "2i", 0.051, 0.1453, 0.6025], ["H", "2i", 0.1455, 0.326, 0.5975], ["H", "2i", 0.1833, 0.4251, 0.9078], ["H", "2i", 0.1552, 0.0933, 0.2819], ["H", "2i", 0.2222, 0.8987, 0.5043], ["H", "2i", 0.2816, 0.1875, 0.5075], ["H", "2i", 0.279, 0.6165, 0.7472], ["H", "2i", 0.2705, 0.8242, 0.6583], ["H", "2i", 0.2641, 0.1725, 0.7932], ["H", "2i", 0.2773, 0.2859, 0.1263], ["H", "2i", 0.3607, 0.7227, 0.5268], ["H", "2i", 0.3392, 0.4227, 0.4253], ["H", "2i", 0.3849, 0.861, 0.3192], ["H", "2i", 0.4332, 0.6082, 0.2599], ["H", "2i", 0.4892, 0.6284, 0.0325], ["Hg", "1a", 0, 0, 0], ["C", "2i", 0.0259, 0.3819, 0.3507], ["C", "2i", 0.0693, 0.4609, 0.8348], ["C", "2i", 0.1222, 0.5691, 0.744], ["C", "2i", 0.122, 0.2309, 0.541], ["C", "2i", 0.1332, 0.602, 0.1612], ["C", "2i", 0.2291, 0.7964, 0.5634], ["C", "2i", 0.2244, 0.4522, 0.3515], ["C", "2i", 0.2779, 0.5575, 0.2576], ["C", "2i", 0.2863, 0.9616, 0.8963], ["C", "2i", 0.3107, 0.0777, 0.233], ["C", "2i", 0.3613, 0.7151, 0.0117], ["C", "2i", 0.3607, 0.0696, 0.8095], ["C", "2i", 0.3803, 0.1865, 0.1459], ["C", "2i", 0.4197, 0.8318, 0.9185], ["C", "2i", 0.4404, 0.9489, 0.2547]], "relaxed_in": "r²SCAN+rVV10", "starting_structure": "a measured one from the Crystallography Open Database"}, "values": {"sites": {"N1": {"Vzz_1e21_V_per_m2": -11.1, "asymmetry": 0.05, "isotope": "14N", "quadrupole_coupling_size_MHz": 5.47, "highest_NQR_line_MHz": 4.17}, "N2": {"Vzz_1e21_V_per_m2": -8.57, "asymmetry": 0.2, "isotope": "14N", "quadrupole_coupling_size_MHz": 4.23, "highest_NQR_line_MHz": 3.39}, "H1": {"Vzz_1e21_V_per_m2": 2.69, "asymmetry": 0.09, "isotope": "2H", "quadrupole_coupling_size_MHz": 0.186, "highest_NQR_line_MHz": 0.144}, "H2": {"Vzz_1e21_V_per_m2": 2.52, "asymmetry": 0.07, "isotope": "2H", "quadrupole_coupling_size_MHz": 0.174, "highest_NQR_line_MHz": 0.133}, "H3": {"Vzz_1e21_V_per_m2": 2.81, "asymmetry": 0.06, "isotope": "2H", "quadrupole_coupling_size_MHz": 0.194, "highest_NQR_line_MHz": 0.148}, "H4": {"Vzz_1e21_V_per_m2": 2.75, "asymmetry": 0.07, "isotope": "2H", "quadrupole_coupling_size_MHz": 0.19, "highest_NQR_line_MHz": 0.146}, "H5": {"Vzz_1e21_V_per_m2": 2.69, "asymmetry": 0.08, "isotope": "2H", "quadrupole_coupling_size_MHz": 0.186, "highest_NQR_line_MHz": 0.143}, "H6": {"Vzz_1e21_V_per_m2": 2.57, "asymmetry": 0.06, "isotope": "2H", "quadrupole_coupling_size_MHz": 0.177, "highest_NQR_line_MHz": 0.136}, "H7": {"Vzz_1e21_V_per_m2": 2.79, "asymmetry": 0.1, "isotope": "2H", "quadrupole_coupling_size_MHz": 0.192, "highest_NQR_line_MHz": 0.149}, "H8": {"Vzz_1e21_V_per_m2": 2.57, "asymmetry": 0.06, "isotope": "2H", "quadrupole_coupling_size_MHz": 0.177, "highest_NQR_line_MHz": 0.136}, "H9": {"Vzz_1e21_V_per_m2": 2.72, "asymmetry": 0.07, "isotope": "2H", "quadrupole_coupling_size_MHz": 0.188, "highest_NQR_line_MHz": 0.144}, "H10": {"Vzz_1e21_V_per_m2": 2.7, "asymmetry": 0.07, "isotope": "2H", "quadrupole_coupling_size_MHz": 0.187, "highest_NQR_line_MHz": 0.144}, "H11": {"Vzz_1e21_V_per_m2": 2.56, "asymmetry": 0.06, "isotope": "2H", "quadrupole_coupling_size_MHz": 0.177, "highest_NQR_line_MHz": 0.136}, "H12": {"Vzz_1e21_V_per_m2": 2.84, "asymmetry": 0.1, "isotope": "2H", "quadrupole_coupling_size_MHz": 0.196, "highest_NQR_line_MHz": 0.152}, "H13": {"Vzz_1e21_V_per_m2": 2.79, "asymmetry": 0.07, "isotope": "2H", "quadrupole_coupling_size_MHz": 0.193, "highest_NQR_line_MHz": 0.148}, "H14": {"Vzz_1e21_V_per_m2": 2.76, "asymmetry": 0.07, "isotope": "2H", "quadrupole_coupling_size_MHz": 0.191, "highest_NQR_line_MHz": 0.146}, "H15": {"Vzz_1e21_V_per_m2": 2.51, "asymmetry": 0.07, "isotope": "2H", "quadrupole_coupling_size_MHz": 0.174, "highest_NQR_line_MHz": 0.133}, "Hg": {"Vzz_1e21_V_per_m2": -116, "asymmetry": 0.17, "Vzz_axis": "towards a neighbouring C", "isotope": "201Hg", "quadrupole_coupling_size_MHz": 1087, "highest_NQR_line_MHz": 546}, "C1": {"Vzz_1e21_V_per_m2": -2.61, "asymmetry": 0.73}, "C2": {"Vzz_1e21_V_per_m2": 2.99, "asymmetry": 0.25}, "C3": {"Vzz_1e21_V_per_m2": 2.14, "asymmetry": 0.35}, "C4": {"Vzz_1e21_V_per_m2": 2.78, "asymmetry": 0.12}, "C5": {"Vzz_1e21_V_per_m2": -2.21, "asymmetry": 0.59}, "C6": {"Vzz_1e21_V_per_m2": 2.75, "asymmetry": 0.25}, "C7": {"Vzz_1e21_V_per_m2": 1.89, "asymmetry": 0.36}, "C8": {"Vzz_1e21_V_per_m2": 2.69, "asymmetry": 0.22}, "C9": {"Vzz_1e21_V_per_m2": 3.98, "asymmetry": 0.17}, "C10": {"Vzz_1e21_V_per_m2": 3.13, "asymmetry": 0.14}, "C11": {"Vzz_1e21_V_per_m2": 3.42, "asymmetry": 0.28}, "C12": {"Vzz_1e21_V_per_m2": 3.13, "asymmetry": 0.17}, "C13": {"Vzz_1e21_V_per_m2": 3.41, "asymmetry": 0.16}, "C14": {"Vzz_1e21_V_per_m2": 2.78, "asymmetry": 0.32}, "C15": {"Vzz_1e21_V_per_m2": 3.3, "asymmetry": 0.22}}}, "ground_state": {"method": "r²SCAN+rVV10", "program": "dft", "energy_above_hull_meV_per_atom": 195, "magnetic_order": "none"}, "notes_on_the_results": {"notes": ["The remaining notes are on the crystal's structure and ground state.", "In our tests on crystals of molecules, so narrow a gap in r²SCAN+rVV10 was typically 25 to 40% narrower than HSE06's, which may itself be too narrow."]}, "run_times": {"this_property": ["r²SCAN+rVV10 single point with electric field gradients (65 atoms, 64 k-points): 1.9 min on 4 vCPUs (Intel Xeon)."]}}